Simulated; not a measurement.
{"step": "Si2Cl6* → SiCl2SiCl3* + Cl*", "covered_by": "N(CH3)2*, 5 in the cell, or 3.7 a nm²", "face": "C54-TiSi₂(111)", "about": "Part of a network of reactions for the thermal atomic layer deposition of TiSi2 on itself. The slab was cut from the crystal at rev-vdW-DF2's lattice (a = 4.805, b = 8.267, c = 8.541 Å), and is 6.9 Å thick, with its lowest 42% of atoms held and Si outermost. In rev-vdW-DF2 it had the lowest surface energy of 26 endings of 9 low-index faces that aren't polar, each in its smallest cell, at chemical potentials midway between those of the film's equilibria with its two neighbouring solids. In rev-vdW-DF2's tests of this slab with Cl, CO and an adatom, a finer k-mesh than the energies' moved an energy of adsorption by up to 0.01 eV (1.1%), a wider cell (where the site was the same) by 0.006 eV (0.5%), and more held layers by 0.04 eV (3.5%), where the percentages are of those energies' mean size. The film is taken to be this form of the crystal, though it may grow in another, or be amorphous.", "method": "Plane-wave PAW DFT in our DFT code. rev-vdW-DF2 made the structures and vibrations, from starts that learned potentials proposed, and r²SCAN+rVV10, optB88-vdW and RPBE are single points on those structures. optB88-vdW is close kin to rev-vdW-DF2, so their agreement shows little. RPBE has no dispersion, so it binds large fragments too weakly, to the slab and to each other. A star marks what is adsorbed. Energies are electronic, with no zero-point energy unless they say so. PET-MAD ran with D3 dispersion. The slab is Ti24Si48, with its lowest 30 atoms held, in a cell of 1.36 nm² by 27.5 Å, with a dipole correction. Its k-mesh is 2×2 shifted for structures and 3×3 for energies, which are extrapolated from a Gaussian smearing of 0.2 eV. Each energy had a search for lower electronic states. rev-vdW-DF2's also tested for a magnet, and the other methods have spin only where it found one. In a bond or a structure the slab's atoms are marked (s) and the layer's (l), and z is from the slab's highest atom under the layer alone. Atoms count as bonded within 1.22 times the sum of their covalent radii plus 0.1 Å, and hollows of different stacking aren't told apart. Wavenumbers are with the slab held still, so by the reduced mass the stretch of a bond to one of its atoms is too low, by up to about half where that atom is much the lighter. The layer is held still too, so the stretch of a heavy atom's bond to one of its light atoms can be several times too low. The layer's copies are spectators, and whatever the equation names is added to them. Every structure has that same count, which stay whole on the slab but are arranged anew, and its energy is taken against the layer alone, as its own search arranged it, which needn't be the lowest way. What is added can squeeze the spectators into the rest of a small cell, which can cost more than on a wide face at this coverage. Only a metal atom that is added, bare or in a complex, may bond to spectators, and not if one of its ligands is their like. Any other bond to one counts as another species, and so as another step. Whether such a layer would form, or last at a process's temperature, isn't tested here. Each reactant and product is at its lowest found, in a cell of its own with the whole layer. But Si2Cl6* was sought by landing the free molecule, so a lower form may lie behind a barrier. A path may pass through such a form, and the values still count from the given one.", "the_layer_alone_in_rev-vdW-DF2": {"copies_by_their_bonds": {"N to 1 Si and 1 Ti": 3, "N to 1 Si": 2}}, "search": "The learned potential PET-MAD began 18 scans and 40 guesses with the bonds half made, tried tops in 96 further arrangements of the spectators, and refined the lowest. DFT tried 2 of its lowest paths, and a lower one may exist. Moves between sites, of the spectators too, are taken to be faster than the step.", "known_errors": ["Against 15 barriers of small molecules on Ru, Rh, Ir and NiAl, derived from measurements (three are those of functionals that match molecular beams, one of them RPBE), the mean absolute error was 0.41 eV (46% of the mean size) in rev-vdW-DF2, 0.50 (55%) in r²SCAN+rVV10, 0.35 (39%) in optB88-vdW and 0.16 (18%) in RPBE. On average rev-vdW-DF2 put the 7 from the gas 0.56 eV (77%) too low, the 5 splittings on the surface 0.29 eV (31%) too low and the 3 recombinations 0.28 eV (22%) too high. In rev-vdW-DF2, 29 differences between them of over 0.2 eV (0.87 on average) were 58% off, and 86% had the right sign. So rev-vdW-DF2 missed our pass mark (0.2 eV and 25%, with differences under 50% off and 85% right in sign). RPBE met it. Trends between faces are barely tested. No measured case had a halogen, a precursor or a large ligand, or was on Mo or a silicide.", "That check is of clean faces. Among spectators only two values were checked, water's binding among O on Ru and CO's barrier to burning among O on Rh (with 0.44 of a layer, against the measured 0.5), and the mean absolute error was 0.18 eV (20% of the mean size) in rev-vdW-DF2, 0.33 (37%) in r²SCAN+rVV10, 0.18 (21%) in optB88-vdW and 0.27 (30%) in RPBE. These are too few for a pass.", "A lower arrangement may exist. A fragment that is no step's reactant has seldom had such a start.", "Of 161 random states and tops on covered faces, a search twice as long from another seed found one lower by over 0.1 eV for 29 (18%), by 1.12 eV at most, and only a higher one for 25. It found one for 1 of the 2 that had none.", "In 14 random cases with no spin in the narrower cells, VASP's r²SCAN+rVV10 gave the saddles' heights over their two ends within 0.008 eV of this program's on average (1.0% of their mean size), and 0.04 eV at worst."], "outcome": "The top is a saddle that was converged on DFT's forces, with a negative curvature along its mode. DFT relaxations from its two sides gave the structures before and after it. Those could stop at 0.05 eV/Å, so either may be a shelf and no true minimum.", "top_above_the_reactants_eV": {"covered": {"rev-vdW-DF2": 0.85, "r²SCAN+rVV10": 1.1, "optB88-vdW": 0.79, "RPBE": 1.04, "range": "0.31 eV, 33% of their mean size (0.31 eV without RPBE)"}, "clean": {"rev-vdW-DF2": 0.41, "r²SCAN+rVV10": 0.56, "optB88-vdW": 0.47, "RPBE": 0.89}}, "top_above_the_free_molecule_eV": {"covered": {"rev-vdW-DF2": 0.38, "r²SCAN+rVV10": 0.59, "optB88-vdW": 0.1, "RPBE": 1.35, "range": "1.25 eV, 207% of their mean size (0.49 eV without RPBE)", "signs": "agree"}, "clean": {"rev-vdW-DF2": -0.08, "r²SCAN+rVV10": 0.06, "optB88-vdW": -0.18, "RPBE": 1.27}}, "rates": {"about": "By transition-state theory, at kT/h over the highest in free energy of the top and the two sides, with no tunnelling, diffusion or count of equivalent paths. Where two fragments meet, a constant is per site, and is to be multiplied by both coverages. The adsorbate's atoms vibrate harmonically on a rigid slab, with imaginary modes and those under 50 cm⁻¹ raised to that, which understates the entropy of what is loosely bound. They leave out the layer's own vibrations and the entropy of its arrangements. The products apart have no energy here, so no rise to them is counted.", "°C": [200, 300, 400], "forward": {"rev-vdW-DF2_zero_point_change_to_the_top_eV": -0.06, "rev-vdW-DF2_prefactor_over_the_top_at_300_°C_per_s": "1.5e+13", "log10_rate_constant_per_s": {"rev-vdW-DF2": [4.6, 6.2, 7.3], "r²SCAN+rVV10": [2.0, 4.0, 5.4], "optB88-vdW": [5.3, 6.7, 7.7], "RPBE": [2.7, 4.6, 5.9], "range": [3.3, 2.7, 2.3], "range_without_RPBE": [3.3, 2.7, 2.3]}}, "from_the_gas": {"about": "Of an ideal gas that is trapped at every collision, and then either leaves or takes this step, on 15 sites a nm². It assumes a free way to where the path begins, which may be a ready hole in the layer, so the real chance may be orders of magnitude lower.", "collisions_per_site_and_s_at_10_Pa": [4900.0, 4500.0, 4100.0], "log10_chance_per_collision_if_the_way_in_is_free": {"rev-vdW-DF2": [-7.8, -7.0, -6.3], "r²SCAN+rVV10": [-10.1, -8.8, -7.9], "optB88-vdW": [-4.9, -4.5, -4.3], "RPBE": [-18.2, -15.5, -13.6], "range": [13.3, 11.0, 9.3], "range_without_RPBE": [5.2, 4.3, 3.6]}}}, "in_rev-vdW-DF2": {"apart": {"Si2Cl6*": "it lies clear of the slab", "Cl*": "Cl to 1 Si"}, "along_the_path": {"before": {"eV_against_the_top_on_the_structures_mesh": -0.85, "parting_Si2–Cl4_Å": 2.05, "bonded": "it lies clear of the slab"}, "top": {"eV_against_the_top_on_the_structures_mesh": 0.0, "parting_Si2–Cl4_Å": 3.03, "bonded": "Cl to 1 Si"}, "after": {"eV_against_the_top_on_the_structures_mesh": -0.08, "parting_Si2–Cl4_Å": 4.42, "bonded": "Cl to 1 Si"}}, "at_the_top": {"bonds_to_the_slab_Å": {"Cl4–Si(s)": [2.21]}, "own_bonds_Å": {"Cl1–Si2": 2.13, "Si2–Cl3": 2.11, "Si2–Si5": 2.39, "Si5–Cl6": 2.08, "Si5–Cl7": 2.1, "Si5–Cl8": 2.06}, "bader_charge_e": -1.07, "bader_charges_e": {"Cl1": -0.73, "Si2": 1.39, "Cl3": -0.72, "Cl4": -0.71, "Si5": 1.9, "Cl6": -0.74, "Cl7": -0.74, "Cl8": -0.71}, "work_function_eV": {"the_layer_alone": 3.29, "with_it": 5.12}, "moment_of_the_cell_μB": 0.41, "wavenumbers_cm-1": "19i 14 19 26 34 36 39 43 56 61 109 121 123 162 174 177 204 218 309 423 473 480 511 553", "to_the_nearest_spectators_Å": ["Cl4–H(l) 2.60", "Cl4–H(l) 2.77", "Cl7–H(l) 2.92"], "structure_Å": "Cl1 0.00 0.00 5.23; Si2 1.32 1.59 4.70; Cl3 3.03 1.32 5.91; Cl4 2.47 0.77 2.03; Si5 0.25 3.43 5.80; Cl6 1.43 5.12 5.54; Cl7 -1.52 3.82 4.75; Cl8 -0.26 3.32 7.80; Si(s) 2.59 0.66 -0.18; H(l) 4.04 2.82 1.78; H(l) 0.87 -1.42 2.62; H(l) -2.60 3.23 2.09"}}, "notes": ["The two faces' tops are bound in unlike ways, so their difference includes a change of path.", "In RPBE the reactant lies above the free molecule at this structure, so barriers and rates from that state mean little there."], "doubts": ["Some of these results are doubtful; see the notes after them."], "notes_on_the_results": {"doubts": ["Past the top one product has yet to bond to the surface. DFT didn't follow the rest of the way, so the barrier may be too low."]}, "run_times": ["a search for a fragment's layers with the learned potential PET-MAD (180 atoms): 5,243 s on 16 vCPUs (AMD EPYC).", "anneals by molecular dynamics, and relaxations with a learned potential, and not DFT (117 atoms): 127 s on one shared H100.", "relaxations with a learned potential, and not DFT (117 atoms): 2 s on one shared H100.", "rev-vdW-DF2 relaxation of a slab in our DFT code, 4 runs (117 atoms): 136 to 201 s each on 16 vCPUs (AMD EPYC).", "rev-vdW-DF2 single point on a slab in our DFT code, with a search for lower electronic states, 4 runs (117 to 125 atoms): 24 to 968 s each on 16 vCPUs (AMD EPYC, Intel Xeon).", "a search for a fragment's poses with the learned potential PET-MAD (80 atoms): 564 s on 16 vCPUs (AMD EPYC).", "a search for a step's saddles with the learned potential PET-MAD, 2 runs (80 to 125 atoms): 1,390 to 2,564 s each on 16 vCPUs (AMD EPYC).", "a search for a fragment's poses among spectators with the learned potential PET-MAD (125 atoms): 420 s on 16 vCPUs (Intel Xeon).", "rev-vdW-DF2 search for a saddle and its ends in our DFT code, with the learned potential PET-MAD choosing the steps (125 atoms): 3,690 s on 16 vCPUs (Intel Xeon).", "r²SCAN+rVV10 single point on a slab in our DFT code, with a search for lower electronic states (117 atoms): 289 s on 16 vCPUs (Intel Xeon).", "optB88-vdW single point on a slab in our DFT code, with a search for lower electronic states (117 atoms): 151 s on 16 vCPUs (Intel Xeon).", "RPBE single point on a slab in our DFT code, with a search for lower electronic states (117 atoms): 59 s on 16 vCPUs (Intel Xeon).", "r²SCAN+rVV10 single point on a slab in our DFT code, with a search for lower electronic states (125 atoms): 535 s on 32 vCPUs (Intel Xeon).", "optB88-vdW single point on a slab in our DFT code, with a search for lower electronic states (125 atoms): 650 s on 32 vCPUs (Intel Xeon).", "RPBE single point on a slab in our DFT code, with a search for lower electronic states (125 atoms): 454 s on 32 vCPUs (Intel Xeon).", "rev-vdW-DF2 force constants of an adsorbate by finite differences in our DFT code, 2 runs (125 atoms): 627 to 636 s each on 16 vCPUs (Intel Xeon)."]}